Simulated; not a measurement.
{"formula": "NH4CdCl3", "space_group": "Pnma", "property": "band gap", "method": {"name": "HSE06, without phonons or spin–orbit coupling, but for the values that name the coupling", "program": "dft", "known_error": "In our tests on ten ionic halides to which it gave 4 to 6 eV, HSE06 was 1.1 to 2.6 eV narrower than the measured band gap."}, "notes": ["HSE06's band edges were sought on its k-mesh, at points where the ground state's bands lie at or near their edges, and where its own levels pointed to a narrower gap. So a place that symmetry doesn't fix is usually taken from those bands, and is only rough.", "Coordinates of k are in the reciprocal axes of the conventional cell."], "values": {"band_gap_eV": 5.1, "gap_type": "indirect", "valence_top_at": "near k = (0, 0.17, 0.5)", "conduction_bottom_at": "Γ", "least_direct_gap_eV": 5.25, "least_direct_gap_at": "Γ", "band_gap_with_spin_orbit_eV": 5.08}, "structure": {"cell": {"a": 9.013, "b": 3.988, "c": 14.549}, "sites": [["N", "4c", 0.059, 0.25, 0.1762], ["H", "4c", 0.0282, 0.25, 0.1084], ["H", "4c", 0.4653, 0.25, 0.2841], ["H", "8d", 0.1227, 0.0445, 0.1923], ["Cd", "4c", 0.3347, 0.25, 0.9421], ["Cl", "4c", 0.2209, 0.25, 0.7826], ["Cl", "4c", 0.3309, 0.25, 0.5034], ["Cl", "4c", 0.4752, 0.25, 0.102]], "relaxed_in": "r²SCAN+rVV10", "starting_structure": "a calculated one from the Materials Project"}, "ground_state": {"method": "r²SCAN+rVV10", "program": "dft", "energy_above_hull_meV_per_atom": 0, "band_gap_eV": 4.3, "magnetic_order": "none"}, "notes_on_the_results": {"notes": ["The gap with spin–orbit coupling is HSE06's, less the 0.02 eV that the coupling takes from the gap in r²SCAN on this structure."]}, "run_times": {"this_property": ["HSE06 single point with band energies (36 atoms, 12 k-points, bands at 5 k-points): 36 s on 16 vCPUs (AMD EPYC).", "r²SCAN single point (36 atoms, 20 k-points): 21 s on 4 vCPUs (AMD EPYC).", "r²SCAN single point (36 atoms, 72 k-points): 13 s on 16 vCPUs (AMD EPYC).", "r²SCAN single point with band energies, 2 runs (36 atoms, 20 k-points): 10 s (bands at 15 k-points) and 14 s (bands at 45 k-points) on 16 vCPUs (AMD EPYC).", "r²SCAN+SOC single point with band energies (36 atoms, 20 k-points, with a search for the band edges over many further k-points): 25 s on 16 vCPUs (AMD EPYC).", "Together these used 28 vCPU-minutes.", "Of these, the runs added for a study of the band edges with spin–orbit coupling (methods run: r²SCAN, r²SCAN+SOC) used 18 vCPU-minutes.", "A calculation may also rest on runs that weren't added for it."]}}